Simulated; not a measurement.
{"formula": "Na2ZnF5", "space_group": "Immm", "property": "relaxed structure and formation energy", "method": {"name": "r²SCAN", "program": "dft", "known_error": "On oxides and halides in our tests, it missed measured formation enthalpies by 0.07 eV per atom and volumes by 1% on average. Its competing phases and elements may have used any of our builds. Put on one zero, their energies agreed within 0.13 meV per atom in nine of ten, but about one magnetic run in fifty ended in another state."}, "notes": ["A learned potential took the relaxation's first steps, and DFT finished it. No distortion of lower symmetry was looked for, except any that an order of spins or orbitals brings, so the crystal may be unstable against one.", "The hull is built from a list of measured and predicted phases of these elements, in the same method. Most of those were relaxed by a learned potential and then loosely by DFT, which in a few left the potential's cell as it was.", "The states at the Fermi level are averaged over about 0.1 eV.", "A label such as F1 counts that element's sites, in the structure's order.", "The formation energy is relative to bcc Na, hcp Zn and F₂ molecules.", "Our list of phases has no other structure of this formula, so none was compared.", "Without a U, r²SCAN can turn an insulating oxide or halide with moments into a metal.", "r²SCAN can give a metal moments that are too large, or that the real one lacks, and can choose the wrong order."], "caution": "Some of these results are doubtful; see the notes after them.", "values": {"formation_energy_eV_per_atom": -2.465, "energy_above_hull_meV_per_atom": 19, "cohesive_energy_eV_per_atom": 3.47, "band_gap_eV": 0.0, "states_at_fermi_level_per_eV_per_atom": 0.24, "unenhanced_sommerfeld_coefficient_mJ_per_K2_per_mol_of_atoms": 0.57, "density_g_per_cm3": 3.3, "volume_Å3_per_atom": 12.96, "magnetic_order": "ferromagnetic", "kind_of_order_is_decided_in_this_method": false, "net_moment_μB_per_formula_unit": 1.0, "dimensions_of_bonding": 3, "is_polar": false, "nearest_neighbours_Å": {"Zn–F": 1.92, "Na–F": 2.32}, "neighbours": {"Na": "6 F (2 at 2.32 and 4 at 2.37 Å)", "Zn": "6 F at 1.92 Å [ZnF₆ octahedron]", "F1": "2 Zn at 1.92 Å (180° apart)", "F2": "1 Zn at 1.92 Å and 3 Na (1 at 2.32 and 2 at 2.37 Å)"}, "shortest_distances_of_other_pairs_Å": {"Na–Zn": 3.29, "Na–Na": 3.59, "Zn–Zn": 3.84}, "lowest_mixture_of_other_formulas": [{"formula": "Na5Zn3F12", "space_group": "P-62m", "share_of_atoms": 0.625, "formation_energy_eV_per_atom": -2.68, "structure_is_from": "Alexandria"}, {"formula": "Na3ZnF6", "space_group": "P2_1/c", "share_of_atoms": 0.312, "formation_energy_eV_per_atom": -2.579, "structure_is_from": "Alexandria"}, {"formula": "F2", "space_group": "C2/c", "share_of_atoms": 0.062, "formation_energy_eV_per_atom": -0.048, "structure_is_from": "the Materials Project"}], "energy_above_that_mixture_meV_per_atom": 19}, "structure": {"cell": {"a": 3.841, "b": 5.293, "c": 10.201}, "sites": [["Na", "4i", 0, 0, 0.3227], ["Zn", "2a", 0, 0, 0], ["F", "2b", 0, 0.5, 0.5], ["F", "8l", 0, 0.2504, 0.1358]], "relaxed_in": "r²SCAN", "before_relaxation": {"source": "a calculated one from the Alexandria database", "space_group": "Immm", "cell": {"a": 3.9, "b": 5.39, "c": 10.523}, "sites": [["Na", "4i", 0, 0, 0.3208], ["Zn", "2a", 0, 0, 0], ["F", "2b", 0, 0.5, 0.5], ["F", "8l", 0, 0.251, 0.1361]]}}, "notes_on_the_results": {"notes": ["Through its 6 F, Na shares edges with 6 Na and 1 Zn, and corners with 4 Zn. Through its 6 F, Zn shares edges with 2 Na, and corners with 8 Na and 2 Zn (Zn–F–Zn 180°).", "The relaxed crystal is itself among the listed phases, one from Alexandria.", "The magnetic order is undecided, since the lowest states are too close to rank with confidence.", "It has no gap, as the valence and conduction bands overlap, by at least 0.50 eV."]}, "run_times": {"relaxation_and_ground_state": ["The learned potential PET-MAD, first guess at the structure, which DFT may not use (8 atoms): 8 s on 4 vCPUs (AMD EPYC).", "r²SCAN single point, 7 runs (8 atoms): from 4 s (96 k-points, spin-polarised) to 15 s (480 k-points, spin-polarised, light settings) on 4 vCPUs, summing to 47 s.", "r²SCAN single point, 8 runs (spin-polarised): from 5 s (16 atoms, 150 k-points, light settings) to 13 s (8 atoms, 960 k-points) on 16 vCPUs, summing to 78 s.", "r²SCAN relaxation, 2 runs (8 atoms, spin-polarised): 12 s (360 k-points, 6 steps) and 21 s (960 k-points, 4 steps) on 16 vCPUs (Intel Xeon).", "r²SCAN single point with band energies, 5 runs (8 atoms, 960 k-points, spin-polarised): from 8 s (bands at 20 k-points) to 33 s (bands at 1,174 k-points) on 16 vCPUs (Intel Xeon), summing to 72 s.", "Together these used 52 vCPU-minutes."]}}